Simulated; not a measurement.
{"formula": "BaTiSi3O9", "space_group": "P-6c2", "property": "large polarons", "method": {"name": "r²SCAN, by Fröhlich's model and Feynman's solution of it, from the band masses, the Born charges and the vibrations at Γ", "program": "dft", "known_error": "In our tests on six simple semiconductors and halides, the electrons' coupling lay within 20% of the value that follows from measurements in five (listed by Devreese, arXiv:cond-mat/0004497) and was half of it in CuCl (whose measured phonon we took from memory), and holes, edges of d or f bands and compounds of Pb, Bi or Po weren't tested."}, "notes": ["Masses are in electron masses, at the polar phonons' energy from each band edge, and α is the Fröhlich coupling. The model leaves out short-range forces, which can trap a carrier whatever its α.", "The remaining notes are on the crystal's structure and ground state.", "In a wide-gap oxide of Ti, V, Nb, Ta, Mo or W, the gap in r²SCAN is typically 0 to 15% below the measured edge of absorption, by our tests."], "structure": {"cell": {"a": 6.653, "c": 9.797}, "sites": [["Ba", "2a", 0, 0, 0], ["Ti", "2c", "1/3", "2/3", 0], ["Si", "6k", 0.448, 0.0443, 0.25], ["O", "6k", 0.4124, 0.2723, 0.25], ["O", "12l", 0.0969, 0.421, 0.1131]], "relaxed_in": "r²SCAN", "starting_structure": "a measured one from the Crystallography Open Database"}, "values": {"electron_frohlich_coupling": null, "electron_polaron_binding_meV": null, "electron_polaron_mass_m_e": null, "hole_frohlich_coupling": null, "hole_polaron_binding_meV": null, "hole_polaron_mass_m_e": null, "mean_longitudinal_polar_phonon_meV": 67}, "ground_state": {"method": "r²SCAN", "program": "dft", "energy_above_hull_meV_per_atom": 0, "magnetic_order": "none"}, "notes_on_the_results": {"notes": ["ε∞ is 3.13 and ε₀ is 10.5, and 1/ε∞ − 1/ε₀, as a mean over directions, is 0.224. The longitudinal polar modes that screen most lie between 16 and 137 meV. One mean stands for them only roughly.", "Electrons, at Γ: the conductivity mass is 5.2, and α uses ⟨√m⟩² = 7.8. Summed over the polar modes, α is 9.64, and with a mean phonon of 66 meV the length √(ħ/2mω) is 2.7 Å. The polaron is bound by 847 meV, and its mass is 4500. With the band's anisotropy, the coupling is taken to add to the polaron's mass as α = 15.23 would in a round band. By direction and band, the masses run from about 1.9 to 21 or more, so one mass stands for them only roughly. The polaron's binding and mass are unsure, since so strongly coupled a carrier may well trap itself and hop, which a large polaron's model doesn't describe. None of these numbers for the electrons counts as a value, since in r²SCAN another valley, or a flat stretch of the band, lies within 0.05 eV of their edge, and the model leaves that out.", "Holes, at M: the conductivity mass is 2.5, and α uses ⟨√m⟩² = 3.9. Summed over the polar modes, α is 6.83, and with a mean phonon of 66 meV the length √(ħ/2mω) is 3.8 Å. The polaron is bound by 523 meV, and its mass is 420. With the band's anisotropy, the coupling is taken to add to the polaron's mass as α = 10.80 would in a round band. By direction and band, the masses run from about 1.2 to 42 or more, so one mass stands for them only roughly. The polaron's binding and mass are unsure, since so strongly coupled a carrier may well trap itself and hop, which a large polaron's model doesn't describe. None of these numbers for the holes counts as a value, since in r²SCAN another valley, or a flat stretch of the band, lies within 0.05 eV of their edge, and the model leaves that out."]}, "run_times": {"this_property": ["r²SCAN DFPT Γ-point phonons, permittivity and Born charges with their ground state (28 atoms, 48 k-points): 6.3 min on 16 vCPUs (AMD EPYC).", "r²SCAN single point with band energies, 2 runs (28 atoms, 48 k-points): 10 s (bands at 42 k-points) and 12 s (bands at 49 k-points) on 16 vCPUs (AMD EPYC).", "r²SCAN single point with band energies, 4 runs (28 atoms, 48 k-points): from 14 s (bands at 5 k-points) to 28 s (bands at 3 k-points) on 4 vCPUs, summing to 73 s.", "Together these used 1.9 vCPU-hours."]}}